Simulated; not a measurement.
{"formula": "LaAl2", "space_group": "Fd-3m", "property": "electric field gradients and quadrupole couplings", "method": {"name": "r²SCAN", "program": "our DFT code", "known_error": "In our tests on 74 crystals, 83 quadrupole couplings of various elements lay typically 10% from the measured ones, and within 25% four times in five, though small ones can be far off."}, "notes": ["The gradients are for atoms at rest. Vzz is the tensor's principal value of largest size. A coupling is the size of eQVzz/h, for the isotope's tabulated quadrupole moment Q (Stone, IAEA, INDC(NDS)-0833, 2021)."], "caution": "The crystal's structure or ground state is in some doubt; see the notes after the results.", "values": {"sites": {"La": {"Vzz_1e21_V_per_m2": 0.0}, "Al": {"Vzz_1e21_V_per_m2": 1.49, "asymmetry": 0.0, "Vzz_axis": "along ⟨111⟩", "isotope": "27Al", "quadrupole_coupling_size_MHz": 5.29, "highest_NQR_line_MHz": 1.59}}}, "structure": {"origin_choice": 2, "cell": {"a": 8.134}, "sites": [["La", "8a", 0.125, 0.125, 0.125], ["Al", "16d", 0.5, 0.5, 0.5]], "relaxed_in": "r²SCAN", "starting_structure": "a calculated one from the Materials Project"}, "ground_state": {"method": "r²SCAN", "program": "our DFT code", "energy_above_hull_meV_per_atom": 0, "magnetic_order": "none"}, "notes_on_the_results": {"notes": ["By Löwdin's projections, Al's p orbital along the axis of Vzz holds 0.64 electrons, and the two across it 0.77 each on average. These counts move charge from anions to cations, so they compare only between sites with like neighbours, and to about 0.03 electron. So small an imbalance says little about the gradient.", "The remaining notes are on the crystal's structure and ground state.", "Only estimates put some other structures of this formula higher, so one may still be lower. They rest partly on a stored DFT result in VASP's r²SCAN, shifted by a fit to the scale of our DFT code's r²SCAN, and partly on a structure that a learned potential relaxed, and DFT didn't."]}, "run_times": {"this_property": ["Our DFT code, r²SCAN single point with electric field gradients, 2 runs (6 atoms): 3 s (11×11×11 k-mesh) and 5 s (14×14×14 k-mesh) on 4 vCPUs (AMD EPYC).", "Our DFT code, r²SCAN single point (6 atoms, 9×9×9 k-mesh): 5 s on 4 vCPUs (Intel Xeon).", "Together these used 52 vCPU-seconds."]}}